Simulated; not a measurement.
{"material": "amorphous Al₃O₃N", "defect": "Ni in place of Al", "method": "These results are calculated by density functional theory, in the hybrid HSE06 unless a key names another functional. The film is modelled by 6 periodic cells, with no surface, which were chosen from 12 for a low energy and a wide gap. First the learned potential PET-MAD-S 1.6 quenched them from the melt at about 60 K/ps, with springs to keep hot anions from pairing. r²SCAN then aged each by keeping whichever of over 100 local disturbances lowered it, and r²SCAN+rVV10 relaxed it to zero stress. Plain r²SCAN then relaxed its atoms once more. Each site is a random Al atom of a cell. The film only relaxes about the defect, and isn't melted or annealed with it, so an impurity that was there during growth may be bonded otherwise. Our plane-wave PAW DFT code relaxed each charge at fixed volume and spin, first in r²SCAN (500 eV) from distorted starts and from the neighbouring charges' structures, and then in HSE06 (450 eV) from the best of those, at the k-point (¼, ¼, ¼), with Γ too for the band edges. Spin–orbit coupling and zero-point motion are left out. Charged cells have Kumagai and Oba's correction, and vertical levels that of Gake et al., both in our own code, with the film's dielectric constants from perturbation theory in r²SCAN, at Γ in one to three of its cells.", "known_error": "In our tests, mostly on vacancies, H and main-group guests in oxides and nitrides, a site's thermodynamic level in HSE06 moved by 0.05 eV in VASP at the same structures (root mean square), by 0.2 in a cell four times as large, and by 0.2 with 60% more starts, which moved a mean of six sites by 0.1. Most hardly moved, and a few by 1 eV or more. Those starts moved HSE06's vertical levels by 0.4 eV, and formation energies in both HSE06 and r²SCAN by 0.2, apart from two sites in Si₃N₄. Where we compared them, HSE06's gaps of such cells lay from about 1.5 eV under measured ones (SiO₂ and AlN) to about 1 over (Nb₂O₅), so whether a level near an edge is in a real film's gap isn't settled.", "check_against_measurements": "We found no measured level of an identified defect in an amorphous nitride. In HSE06, eleven vertical levels in amorphous oxides were 0.9 eV from measured absorption, photoemission and detrapping energies (root mean square), which misses our bar of 0.6, though an absorption also has the attraction that these leave out. The error in a change was 1.2 eV, against 2.1 for predicting none. HSE06's thermodynamic levels in two silicate glasses failed against redox potentials in melts: under 80% of pairs were in order, and changes were worse than predicting none. A melt compensates each charge and these cells don't, and the errors follow the defect's charge, by about 1 eV for each unit.", "definitions": "A level is the Fermi level at which two relaxed charges are equal in energy, whatever barrier lies between them. A vertical level keeps the atoms of its first charge, and has no attraction between electron and hole. Each method's edges are its own highest filled and lowest empty levels of the same cell with nothing added. They can be tail states, and they and the film's own traps can lie on the miscoordinated atoms that a fast quench leaves. U is the level at which a charge gains an electron less that at which it loses one. It is given only at sites where every carrier is on or beside the defect, and the spin on the Ni changes in both steps with no bond between anions made or broken, so its mean needn't be the difference of the mean levels. A carrier counts as spread if under about half of it lies in a sphere of 15 atoms' volume. So small a cell can't hold a shallow, hydrogen-like state. A state with no unpaired electron is spin-restricted. Each method has its own state of each charge, which is the lowest that it found, except that one with a spread carrier has to be 0.7 eV lower to count, and one with a carrier trapped elsewhere 0.5 eV. Charges that weren't tried can be lower, as the film itself can trap further carriers. A bond is any contact within 0.45 Å of the covalent radii's sum that no third atom bridges at over 80°. Formation energies have the Fermi level at the method's own valence edge, and exchange atoms with fcc Ni and fcc Al. They leave out what the glass itself gained, where undoing the defect shows a gain. If the Ni held all the change, its formal valence would be the charge plus 3. An atom's spin or share is that in its Voronoi cell.", "charges_tried": ["+1", "0", "−1", "−2"], "site": "2 of 6", "place_angstrom": [0.28, -0.1, 8.35], "bonds_of_the_Al_that_was_there_in_r2scan": "O at 1.79, O at 1.82, O at 1.87, O at 1.97, N at 1.98 Å", "the_host_cells_atoms_by_number_of_bonds_in_r2scan": {"Al": {"4": 33, "5": 14, "6": 1}, "N": {"4": 16}, "O": {"2": 1, "3": 46, "4": 1}}, "structure_before_relaxing_made_from_the_r2scan_host": {"lattice_angstrom": [[10.83, -0.021, -0.147], [-0.018, 10.621, 0.015], [-0.146, 0.015, 10.441]], "positions_angstrom": {"Al1": [10.69, 5.09, 6.1], "Al2": [5.33, 10.4, 3.78], "Al3": [3.83, 0.73, 1.38], "Al4": [0.95, 2.64, 6.53], "Al5": [10.08, 8.61, 6.7], "Al6": [8.13, 3.46, 7.27], "Al7": [7.91, 5.09, 4.01], "Al8": [6.47, 2.72, 2.48], "Al9": [2.58, 6.71, 5.22], "Al10": [0.52, 5.83, 0.44], "Al11": [1.4, 1.16, 0.45], "Al12": [2.4, 9.8, 6.02], "Al13": [5.52, 9.74, 6.76], "Al14": [6.26, 5.84, 8.37], "Al15": [10.57, 10.01, 4.4], "Al16": [7.61, 9.39, 5.25], "Al17": [5.13, 4.28, 5.08], "Al18": [6.81, 8.02, 2.64], "Al19": [9.78, 3.62, 1.84], "Al20": [5.9, 6.08, 0.78], "Al21": [2.0, 3.89, 9.03], "Al22": [5.61, 6.8, 5.37], "Al23": [7.56, 3.8, 10.16], "Al24": [9.07, 10.27, 0.11], "Al25": [6.55, 1.73, 5.51], "Al26": [9.34, 2.59, 4.32], "Al27": [3.84, 0.28, 8.81], "Al28": [3.45, 6.28, -0.08], "Al29": [4.07, 6.45, 3.14], "Al30": [4.03, 7.61, 7.81], "Al31": [8.48, 0.0, 2.88], "Al32": [1.47, 7.63, 7.89], "Al33": [8.14, 0.36, 7.85], "Al34": [9.42, 7.2, 4.07], "Al35": [9.36, 6.21, 8.26], "Al36": [2.45, 9.14, 3.05], "Al37": [1.61, 2.55, 3.37], "Al38": [6.6, 0.96, -0.03], "Al39": [2.16, 9.0, 0.1], "Al40": [8.26, 7.08, 0.03], "Al41": [3.68, 1.49, 5.9], "Al42": [1.11, 5.94, 3.24], "Al43": [5.14, 3.01, 8.13], "Al44": [5.31, 8.86, -0.07], "Al45": [10.78, 8.47, 1.59], "Al46": [10.2, 2.21, 9.25], "Al47": [3.98, 3.88, 2.24], "N48": [4.31, 5.56, 1.53], "N49": [4.08, 5.74, 4.91], "N50": [10.48, 0.5, 9.99], "N51": [4.77, 9.23, 8.45], "N52": [2.74, 0.24, 10.27], "N53": [6.61, 7.81, 0.82], "N54": [2.71, 8.03, 6.5], "N55": [2.49, 7.31, 3.38], "N56": [9.31, 8.7, 5.09], "N57": [7.06, 0.17, 6.4], "N58": [6.74, 4.03, 8.42], "N59": [4.36, 10.44, 5.41], "N60": [8.26, 3.55, 3.0], "N61": [5.06, 2.73, 6.18], "N62": [-0.16, 6.99, 7.38], "N63": [7.04, 9.61, 3.5], "O64": [1.22, 4.16, 7.43], "O65": [0.57, 9.86, 6.54], "O66": [10.7, 7.27, 2.91], "O67": [7.95, 6.73, 3.15], "O68": [5.43, 3.91, 3.37], "O69": [5.04, 6.16, 9.61], "O70": [2.9, 0.61, 7.28], "O71": [1.05, 7.47, 0.61], "O72": [1.55, 9.93, 4.37], "O73": [9.31, 0.78, 4.34], "O74": [8.66, 2.04, 8.21], "O75": [3.65, 3.57, 8.73], "O76": [5.44, 7.45, 3.58], "O77": [5.31, 1.39, 8.89], "O78": [1.87, 5.15, 10.28], "O79": [1.11, 5.73, 5.05], "O80": [7.54, -0.07, 9.43], "O81": [1.16, 2.73, -0.46], "O82": [10.95, 5.01, 1.82], "O83": [4.59, 2.29, 1.76], "O84": [6.26, 1.41, 3.76], "O85": [10.7, 2.56, 2.94], "O86": [9.31, 8.52, 0.47], "O87": [3.93, 10.11, 2.73], "O88": [5.23, 6.51, 7.14], "O89": [6.66, 5.3, 5.25], "O90": [7.48, 5.35, 0.52], "O91": [7.72, 6.85, 8.64], "O92": [2.14, 1.5, 2.04], "O93": [9.98, 9.72, 2.68], "O94": [10.52, 3.32, 5.43], "O95": [9.37, 5.64, 4.89], "O96": [2.41, 4.09, 3.03], "O97": [6.35, 8.34, 5.93], "O98": [9.41, 3.28, 0.08], "O99": [9.66, 6.06, 9.97], "O100": [9.35, 4.68, 7.42], "O101": [9.41, 9.77, 7.85], "O102": [1.44, 9.54, 1.67], "O103": [2.12, 2.13, 5.17], "O104": [2.76, 6.8, 8.72], "O105": [6.78, 2.63, 0.64], "O106": [5.39, 10.5, 0.67], "O107": [8.13, 0.56, 1.3], "O108": [7.92, 2.83, 5.64], "O109": [3.71, 8.1, 0.36], "O110": [0.3, 1.59, 7.77], "O111": [1.25, 9.09, 8.89], "Ni112": [0.28, -0.1, 8.35]}}, "gap_in_hse06_ev": 4.77, "gap_in_r2scan_ev": 3.84, "levels": [{"charges": "+1/0", "above_valence_edge_in_hse06_ev": 1.55, "below_conduction_edge_in_hse06_ev": 3.22, "above_valence_edge_in_r2scan_ev": 0.97, "notes_on_hse06": ["Here a carrier lies mainly on the film's atoms beyond the defect's first neighbours at charge +1, in a trap that the film has anyway or that the defect made."]}, {"charges": "0/−1", "above_valence_edge_in_hse06_ev": 1.73, "below_conduction_edge_in_hse06_ev": 3.03, "above_valence_edge_in_r2scan_ev": 1.49}, {"charges": "−1/−2", "above_valence_edge_in_hse06_ev": 4.93, "below_conduction_edge_in_hse06_ev": -0.17, "above_valence_edge_in_r2scan_ev": 4.14, "notes_on_hse06": ["Here it lies above the conduction edge, so charge −2 is at best metastable."]}], "vertical_levels": [{"from_charge": "0", "to_charge": "−1", "above_valence_edge_in_hse06_ev": 3.08, "below_conduction_edge_in_hse06_ev": 1.69}, {"from_charge": "−1", "to_charge": "0", "above_valence_edge_in_hse06_ev": 0.61, "below_conduction_edge_in_hse06_ev": 4.16}, {"from_charge": "−2", "to_charge": "−1", "above_valence_edge_in_hse06_ev": 3.06, "below_conduction_edge_in_hse06_ev": 1.7}], "u_by_charge_in_hse06_ev": {"−1": 3.2}, "states_in_hse06": [{"charge": "+1", "unpaired_electrons": 2, "carriers": "some trapped elsewhere in the film", "lowest_of_the_charges_tried_at_fermi_levels": "below 1.55 eV", "formation_energy_in_r2scan_ev": 4.39, "correction_included_in_hse06_ev": 0.26, "bonds_of_the_added_Ni": "O at 1.87, O at 1.88, O at 1.89, N at 1.94, O at 2.02 Å", "atoms_with_most_spin": [{"atom": "Ni112", "spin": 1.01}, {"atom": "N49", "spin": 0.83, "from_the_added_atom_angstrom": 6.9, "bonds": "Al at 1.82, Al at 1.83, Al at 1.91 Å"}], "other_minima": [{"uncorrected_energy_over_this_in_hse06_ev": 0.6, "unpaired_electrons": 4}], "unpaired_electrons_tried_in_either_method": [0, 2, 4], "starts": {"HSE06": 4, "r²SCAN": 20}, "largest_force_ev_per_angstrom": 0.03, "relaxed_positions_of_atoms_that_moved_over_0.15_angstrom": {"Al14": [6.38, 5.86, 8.21], "Al21": [1.92, 3.72, 8.96], "Al22": [5.58, 6.83, 5.21], "Al28": [3.64, 5.53, -0.56], "Al29": [3.95, 7.06, 2.24], "Al39": [2.23, 8.89, 0.22], "N48": [4.3, 5.49, 1.26], "N49": [4.05, 5.7, 5.18], "O64": [1.32, 4.0, 7.34], "O65": [0.68, 9.8, 6.74], "O69": [5.18, 6.19, 9.45], "O71": [1.14, 7.39, 0.78], "O75": [3.71, 3.91, 8.92], "O76": [5.35, 7.33, 3.37], "O78": [1.75, 5.04, 10.09], "O81": [1.19, 2.55, -0.51], "O109": [3.85, 8.21, 0.79], "O110": [0.12, 1.57, 7.73], "O111": [1.21, 8.92, 9.08]}}, {"charge": "0", "unpaired_electrons": 1, "carriers": "on or beside the defect", "lowest_of_the_charges_tried_at_fermi_levels": "above 1.55 eV and below 1.73 eV", "formation_energy_in_r2scan_ev": 5.35, "bonds_of_the_added_Ni": "O at 1.85, O at 1.88, O at 1.91, N at 1.96, O at 2.02 Å", "atoms_with_most_spin": [{"atom": "Ni112", "spin": 1.01}, {"atom": "N50", "spin": -0.11, "from_the_added_atom_angstrom": 2.0, "bonds": "Al at 1.87, Al at 1.90, Al at 1.90, Ni at 1.96 Å"}], "other_minima": [{"uncorrected_energy_over_this_in_hse06_ev": 0.55, "unpaired_electrons": 3}], "unpaired_electrons_tried_in_either_method": [1, 3], "starts": {"HSE06": 2, "r²SCAN": 15}, "largest_force_ev_per_angstrom": 0.023, "relaxed_positions_of_atoms_that_moved_over_0.15_angstrom": {"O110": [0.16, 1.65, 7.74], "O111": [1.16, 8.97, 9.01]}}, {"charge": "−1", "unpaired_electrons": 2, "carriers": "on or beside the defect", "lowest_of_the_charges_tried_at_fermi_levels": "above 1.73 eV", "formation_energy_in_r2scan_ev": 6.85, "correction_included_in_hse06_ev": 0.15, "bonds_of_the_added_Ni": "O at 1.94, O at 1.96, O at 2.06, N at 2.11, O at 2.12 Å", "atoms_with_most_spin": [{"atom": "Ni112", "spin": 1.72}], "unpaired_electrons_tried_in_either_method": [0, 2], "starts": {"HSE06": 1, "r²SCAN": 13}, "largest_force_ev_per_angstrom": 0.017, "relaxed_positions_of_atoms_that_moved_over_0.15_angstrom": {"N50": [10.44, 0.56, 10.12], "O110": [0.17, 1.76, 7.74], "O111": [1.28, 8.93, 8.93]}}, {"charge": "−2", "unpaired_electrons": 1, "carriers": "on or beside the defect", "formation_energy_in_r2scan_ev": 10.98, "correction_included_in_hse06_ev": 0.71, "bonds_of_the_added_Ni": "O at 1.98, O at 1.99, N at 2.11, O at 2.13 Å", "atoms_with_most_spin": [{"atom": "Ni112", "spin": 0.94}], "other_minima": [{"uncorrected_energy_over_this_in_hse06_ev": 0.62, "unpaired_electrons": 3, "carriers": "some trapped elsewhere in the film"}], "unpaired_electrons_tried_in_either_method": [1, 3], "starts": {"HSE06": 2, "r²SCAN": 15}, "largest_force_ev_per_angstrom": 0.016, "relaxed_positions_of_atoms_that_moved_over_0.15_angstrom": {"Al16": [7.73, 9.39, 5.54], "N50": [10.42, 0.55, 10.16], "N57": [6.94, 0.29, 6.44], "N63": [7.07, 9.57, 3.66], "O101": [8.69, 9.37, 7.39], "O107": [8.04, 0.54, 1.42], "O110": [0.14, 1.78, 7.71], "O111": [1.3, 8.91, 8.94]}}]}